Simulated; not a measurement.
{"formula": "Bi4SnSe7", "space_group": "P-3m1", "property": "relaxed structure and formation energy", "method": {"name": "r²SCAN+rVV10", "program": "dft", "known_error": "On layered crystals in our tests, it missed measured formation enthalpies by 0.08 eV per atom and volumes by 1.9% on average. Its competing phases and elements may have used any of our builds. Put on one zero, their energies agreed within 0.13 meV per atom in nine of ten, but about one magnetic run in fifty ended in another state."}, "notes": ["The hull is built from a list of measured and predicted phases of these elements, in the same method. Most of those were relaxed by a learned potential and then loosely by DFT, which in a few left the potential's cell as it was.", "Without spin–orbit coupling, which lowers free atoms of Tl, Pb, Bi and Po, the cohesive energy is too high.", "A label such as Bi1 counts that element's sites, in the structure's order.", "The formation energy is relative to rhombohedral Bi, grey Sn and trigonal Se.", "Our list of phases has no other structure of this formula, so none was compared.", "Without spin–orbit coupling, the gap in r²SCAN+rVV10 of a compound of Pb, Bi or Po can be far wider than the real one, as it is in PbTe and Bi₂Te₃.", "With spin–orbit coupling a gap in r²SCAN+rVV10 is usually too narrow, so it needn't be nearer the real one than the gap without."], "caution": "Some of these results are doubtful; see the notes after them.", "values": {"formation_energy_eV_per_atom": -0.439, "energy_above_hull_meV_per_atom": 6, "cohesive_energy_eV_per_atom": 3.15, "band_gap_eV": 0.56, "gap_is_direct": true, "least_direct_gap_eV": 0.56, "density_g_per_cm3": 7.27, "volume_Å3_per_atom": 28.69, "magnetic_order": "none", "formation_energy_with_spin_orbit_eV_per_atom": -0.354, "band_gap_with_spin_orbit_eV": 0.0, "states_at_fermi_level_with_spin_orbit_per_eV_per_atom": null, "dimensions_of_bonding": 2, "is_polar": false, "nearest_neighbours_Å": {"Bi–Se": 2.85, "Sn–Se": 2.97}, "neighbours": {"Bi1 and Bi2": "6 Se at 2.85 to 3.09 Å [BiSe₆ octahedron, angles 84 to 94°]", "Sn": "6 Se at 2.97 Å [SnSe₆ octahedron]", "Se1": "6 Bi at 3.08 Å", "Se2 and Se3": "3 Bi at 2.85 to 2.86 Å", "Se4": "3 Sn at 2.97 Å and 3 Bi at 3.09 Å"}, "lowest_mixture_of_other_formulas": [{"formula": "Bi2Se3", "space_group": "R-3m", "share_of_atoms": 0.833, "formation_energy_eV_per_atom": -0.439, "structure_is_from": "the Materials Project"}, {"formula": "SnSe", "space_group": "Pnma", "share_of_atoms": 0.167, "formation_energy_eV_per_atom": -0.478, "structure_is_from": "the Materials Project"}], "energy_above_that_mixture_meV_per_atom": 6}, "measured": ["Measured on SnBi4Se7 (trigonal): density 7.324 g/cm³ (calculated from X-ray cell)."], "structure": {"cell": {"a": 4.157, "c": 23.003}, "sites": [["Bi", "2d", "1/3", "2/3", 0.1612], ["Bi", "2d", "1/3", "2/3", 0.4162], ["Sn", "1a", 0, 0, 0], ["Se", "1b", 0, 0, 0.5], ["Se", "2c", 0, 0, 0.2281], ["Se", "2d", "1/3", "2/3", 0.6511], ["Se", "2d", "1/3", "2/3", 0.9236]], "relaxed_in": "r²SCAN+rVV10", "before_relaxation": {"source": "a calculated one from the Alexandria database", "space_group": "P-3m1", "cell": {"a": 4.201, "c": 24.239}, "sites": [["Bi", "2d", "1/3", "2/3", 0.1547], ["Bi", "2d", "1/3", "2/3", 0.4199], ["Sn", "1a", 0, 0, 0], ["Se", "1b", 0, 0, 0.5], ["Se", "2c", 0, 0, 0.2187], ["Se", "2d", "1/3", "2/3", 0.6445], ["Se", "2d", "1/3", "2/3", 0.9262]]}}, "notes_on_the_results": {"notes": ["DFT reaches this structure both by itself and after a learned potential has taken the relaxation's first steps. No distortion of lower symmetry was looked for, except any that an order of spins or orbitals brings, so the crystal may be unstable against one.", "The values with spin–orbit coupling rest on a further run, with no atom moved. All the others leave it out. In our tests on four compounds of Pb, formation energies lay 0.12 eV per atom below measured enthalpies on average without the coupling, and 0.03 below with it. Its states at the Fermi level have no value with spin–orbit coupling, since the mesh of k-points doesn't resolve so few.", "With a gap as narrow as this crystal's, r²SCAN+rVV10 can put the wrong valley lowest, as it does in Ge.", "Through its 6 Se, Bi1 shares edges with 6 Bi and 3 Sn, and corners with 3 Sn. Through its 6 Se, Bi2 shares edges with 9 Bi, and corners with 3 Bi (Bi–Se–Bi 180°). Through its 6 Se, Sn shares edges with 6 Bi and 6 Sn, and corners with 6 Bi.", "The strongest bonds, judged by their lengths, form layers, and the shortest contact between those is Se–Se at 3.67 Å.", "The relaxed crystal is itself among the listed phases, one built by analogy with a form of Bi₄SnTe₇.", "No moments survive from a start with parallel spins.", "The band gap is direct, at A.", "With spin–orbit coupling any gap is at most 0.04 eV."]}, "run_times": {"relaxation_and_ground_state": ["The learned potential PET-MAD, first guess at the structure, which DFT may not use (12 atoms): 17 s on 4 vCPUs (AMD EPYC).", "r²SCAN+rVV10 single point, 3 runs (12 atoms, 36 k-points): from 10 s to 20 s (spin-polarised) on 4 vCPUs (AMD EPYC), summing to 47 s.", "r²SCAN+rVV10 relaxation, 2 runs (12 atoms): 12 s (144 k-points, 4 steps) and 14 s (98 k-points, 7 steps) on 16 vCPUs (AMD EPYC).", "r²SCAN+rVV10 relaxation (12 atoms, 36 k-points, 6 steps): 24 s on 4 vCPUs (AMD EPYC).", "r²SCAN+rVV10 single point with band energies (12 atoms, 144 k-points, bands at 72 k-points): 12 s on 16 vCPUs (AMD EPYC).", "r²SCAN+rVV10 single point with band energies (12 atoms, 144 k-points, bands at 8 k-points): 22 s on 4 vCPUs (AMD EPYC).", "r²SCAN+rVV10+SOC single point with band energies (12 atoms, 36 k-points, bands at 8 k-points): 15 s on 16 vCPUs (AMD EPYC).", "r²SCAN+rVV10+SOC single point with density of states (12 atoms, 98 k-points, 784-point k-mesh for the density of states): 3.0 min on 16 vCPUs (AMD EPYC).", "Together these used 69 vCPU-minutes."]}}